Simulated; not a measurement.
{"material": "amorphous SiO₂/largely crystalline HfO₂ with an oxide layer of 75% Yb and 25% Ta", "family": "dipole layers between amorphous silica and largely crystalline hafnia", "design": {"dopant": "Yb", "codopant": "Ta", "share": 25}, "added_cations_1e14_per_cm2": {"Ta": 1.81, "Yb": 5.44}, "method": "Learned potentials made this structure. NEP89 quenched the two films, and PET-MAD relaxed them, and then, with every mass set to 25 u, melted the middle of the stack at 5000 K, held it at 3200 K for 4.5 ps, cooled it to 1400 K in 9 ps and then to 100 K, and relaxed it. r²SCAN in VASP at 420 eV (PAW, Γ point, dipole correction) then relaxed it for up to 12 steps, towards 0.12 eV/Å. Atoms tagged 0 stayed where the potentials put them, and those tagged 2 moved as one body. A threshold shift is the vacuum step of a blank, which is the same stack with a layer of HfO₂, less this stack's. The learned potential is poor for open 4f shells, so it melted Lu in place of Yb, and only the DFT relaxation tells the two apart. There Yb is trivalent, with its 4f electrons held in the core, so their levels are left out of the gap. Our DFT code has no PAW file of Eu, Gd or Yb with 4f in the core, so VASP calculated these cells. The undoped ones are our DFT code's.", "check_against_measurements": "This method missed its check: for six elements, differences between mean shifts were 0.32 V off, where 0.25 was allowed and predicting no change gives 0.44. That supports a large change's direction, and not its size. The other quantities are unchecked. No measured shift was compared for Yb.", "limits": "There is no silicon channel, gate metal or fixed charge, and the layer was put at the interface by hand. The potentials have no explicit long-range electrostatics. PET-MAD's energies favour large dipoles more than r²SCAN's do, so it probably exaggerates differences between layers. The slab's free faces can set its gap. The melt's height is fixed by an assumed volume for each oxide, which the added thickness mostly repeats.", "note": "This is one small glass. Its step scatters from glass to glass by 0.6 to 1.2 V, depending on the layer, so only the mean of many is a prediction. A state's shares are of its weight inside VASP's PAW spheres, and another division would give other shares.", "zero_of_the_shifts": "The blank only adds HfO₂ to HfO₂, which should shift nothing, yet its vacuum step lies 0.26 ± 0.05 V from that of the stack with no layer, for an unknown cause. So the zero of these shifts is unsure by about that much, and those from the blank were mostly more negative than the measured ones.", "threshold_shift_of_all_cells_V": {"mean": 0.003, "standard_error": 0.075, "cells": 128, "mean_from_the_stack_with_no_layer": 0.268}, "r2SCAN": {"vacuum_step_hafnia_less_silica_eV": -1.219, "slab_gap_eV": 3.714, "highest_filled_state_shares": {"Si": 0.0, "O": 0.91, "Hf": 0.09, "Yb": 0.0, "Ta": 0.0}, "lowest_empty_state_shares": {"Si": 0.0, "O": 0.14, "Hf": 0.15, "Yb": 0.02, "Ta": 0.7}, "threshold_shift_V": -0.254, "largest_force_left_eV_per_angstrom": 0.201, "dopants": {"Ta": {"effective_coordination_number": 4.73, "oxygen_bond_angstrom": 1.924, "share_of_its_oxygens_on_Si": 0.1, "share_of_its_oxygens_on_Hf": 0.7}, "Yb": {"effective_coordination_number": 5.08, "oxygen_bond_angstrom": 2.202, "share_of_its_oxygens_on_Si": 0.54, "share_of_its_oxygens_on_Hf": 0.42}}, "Si_O_Si_bridges": 42, "oxygens_on_one_Si": 13, "O_O_bonds": 0}, "structure_from_the_learned_potentials": {"cell_angstrom": [10.5, 10.5, 29.0], "elements": "Si Si O O O O O Si O O Si O O O Si O O O Si O O Si Si O O O O Si O O O O Si O Si O Si O Si O O O O O Si O Si Si Si O O Si Si O O O O O O Si O O O O O Si O Si Si O Si O O O O Hf O Hf Hf Hf O O O O O O Hf Hf Hf O O O Hf Hf Hf O O O O O Hf O O O O Hf Hf O O Hf O Hf O O O Hf Hf O O O Hf Hf O O Hf O Hf Hf O Hf O Hf O O O O O O O O O O O O Yb Yb O Yb Yb O O O Yb O O O O Ta O O O O Yb O Ta O", "tags": "0001110101000000110010010001101100011110110111111000000001011011000101102221221221121121121221121121222211112222121212121211112221221111111122221111111111111111111111", "positions_angstrom": [[7.484, 8.54, 6.081], [7.099, 0.85, 6.07], [1.597, 6.34, 5.739], [4.504, 7.499, 11.847], [5.563, 4.713, 12.077], [10.091, 5.319, 12.349], [4.735, 9.194, 8.748], [3.822, 8.875, 11.471], [6.748, 2.186, 5.204], [6.197, 2.387, 10.999], [2.865, 2.581, 6.206], [6.34, 3.605, 7.314], [8.898, 7.745, 6.128], [1.711, 3.65, 5.77], [1.023, 4.974, 6.381], [5.766, 0.5, 6.97], [2.077, 5.746, 12.772], [1.779, 5.234, 15.77], [5.43, 6.338, 5.845], [4.28, 2.982, 5.566], [3.94, 1.273, 9.866], [6.027, 9.98, 8.22], [9.657, 0.68, 7.9], [9.394, 5.196, 15.006], [5.428, 6.012, 7.46], [2.886, 7.628, 7.696], [1.308, 4.886, 7.983], [4.64, 1.025, 15.705], [1.03, 6.464, 10.445], [9.919, 5.189, 6.189], [6.517, 0.355, 9.588], [8.182, 3.63, 13.14], [6.574, 5.019, 8.097], [10.076, 2.051, 8.695], [5.82, 3.424, 5.773], [1.755, 2.919, 10.009], [5.223, 0.962, 10.83], [3.391, 0.854, 14.669], [0.76, 6.438, 12.083], [6.456, 7.503, 5.415], [3.048, 9.625, 12.703], [10.064, 4.498, 9.666], [7.07, 8.876, 7.63], [0.317, 7.822, 12.756], [5.606, 3.967, 10.684], [6.587, 4.78, 9.674], [8.921, 5.01, 13.408], [3.192, 0.696, 13.068], [0.285, 1.866, 12.734], [3.097, 2.569, 7.806], [2.08, 8.963, 5.61], [1.762, 10.338, 6.44], [2.645, 7.499, 6.091], [8.332, 1.097, 7.09], [2.472, 10.2, 7.884], [7.482, 9.965, 5.27], [10.321, 6.966, 8.14], [2.786, 8.813, 10.193], [4.007, 6.961, 5.402], [0.464, 5.763, 9.108], [4.496, 1.446, 12.4], [2.395, 1.121, 5.686], [9.377, 10.202, 9.16], [4.191, 3.836, 9.898], [0.201, 0.15, 6.77], [9.241, 6.435, 7.018], [7.943, 5.784, 7.71], [0.143, 2.991, 9.862], [3.154, 8.936, 8.618], [10.112, 2.343, 11.271], [3.219, 2.65, 9.39], [5.884, 4.93, 5.117], [5.462, 4.071, 21.866], [5.464, 7.572, 21.86], [7.99, 0.578, 22.06], [0.104, 7.564, 19.761], [7.987, 7.576, 22.057], [4.206, 0.571, 23.444], [2.645, 2.499, 18.328], [9.455, 4.074, 23.455], [2.736, 7.568, 22.05], [4.362, 9.588, 19.229], [1.61, 2.564, 20.073], [0.215, 0.584, 21.862], [8.81, 7.736, 18.96], [0.878, 5.809, 20.271], [4.207, 4.069, 23.449], [5.692, 0.547, 19.723], [2.19, 4.338, 14.087], [5.496, 2.323, 23.823], [5.053, 9.99, 16.132], [0.211, 4.072, 21.872], [9.456, 7.575, 23.444], [5.404, 3.885, 19.685], [0.135, 3.92, 19.763], [3.056, 2.317, 23.878], [1.424, 9.067, 20.159], [6.232, 7.914, 17.677], [0.247, 9.326, 23.806], [6.688, 9.256, 20.224], [1.624, 9.322, 22.339], [0.214, 7.57, 21.862], [2.74, 0.575, 22.053], [3.057, 9.319, 23.864], [8.45, 8.481, 15.908], [8.158, 9.161, 17.774], [5.103, 3.936, 16.344], [9.269, 4.281, 18.164], [8.306, 5.83, 23.877], [9.459, 0.576, 23.447], [5.466, 0.582, 21.864], [1.62, 2.322, 22.352], [1.239, 7.391, 18.106], [5.495, 9.323, 23.811], [3.697, 7.082, 19.059], [6.872, 5.824, 22.349], [8.157, 2.46, 18.392], [7.987, 4.075, 22.069], [4.157, 2.004, 16.924], [3.057, 5.824, 23.875], [5.494, 7.625, 19.72], [6.874, 9.326, 22.347], [1.419, 2.347, 16.59], [5.893, 7.673, 14.678], [2.675, 5.978, 17.551], [6.737, 2.382, 20.192], [4.204, 7.569, 23.439], [1.619, 5.819, 22.351], [8.308, 9.325, 23.875], [2.576, 9.03, 18.532], [0.246, 5.826, 23.823], [6.872, 2.326, 22.354], [9.364, 1.956, 16.77], [7.941, 9.185, 12.253], [9.904, 10.067, 17.966], [4.285, 2.077, 19.589], [6.227, 5.783, 20.089], [1.43, 4.328, 18.154], [9.381, 2.361, 19.849], [6.457, 3.646, 17.964], [8.308, 2.324, 23.883], [5.495, 5.823, 23.816], [0.248, 2.321, 23.826], [2.736, 4.071, 22.066], [7.681, 6.407, 15.532], [6.435, 7.666, 12.555], [7.154, 0.523, 18.251], [9.603, 9.139, 13.797], [10.456, 3.954, 16.427], [9.763, 0.603, 12.888], [3.11, 8.154, 16.651], [0.556, 3.055, 13.856], [6.155, 3.247, 13.479], [1.841, 1.405, 12.525], [5.87, 1.942, 15.202], [4.009, 3.817, 14.571], [6.568, 4.613, 15.266], [4.952, 8.055, 16.244], [4.522, 6.046, 16.487], [0.353, 10.252, 15.245], [2.023, 0.364, 17.914], [7.912, 6.354, 13.403], [8.484, 0.263, 10.921], [3.908, 4.29, 18.239], [0.373, 0.694, 16.774], [5.159, 9.86, 11.31]]}, "structure_after_r2SCAN": {"cell_angstrom": [10.5, 10.5, 29.0], "elements": "Si Si O O O O O Si O O Si O O O Si O O O Si O O Si Si O O O O Si O O O O Si O Si O Si O Si O O O O O Si O Si Si Si O O Si Si O O O O O O Si O O O O O Si O Si Si O Si O O O O Hf O Hf Hf Hf O O O O O O Hf Hf Hf O O O Hf Hf Hf O O O O O Hf O O O O Hf Hf O O Hf O Hf O O O Hf Hf O O O Hf Hf O O Hf O Hf Hf O Hf O Hf O O O O O O O O O O O O Yb Yb O Yb Yb O O O Yb O O O O Ta O O O O Yb O Ta O", "tags": "0001110101000000110010010001101100011110110111111000000001011011000101102221221221121121121221121121222211112222121212121211112221221111111122221111111111111111111111", "positions_angstrom": [[7.484, 8.54, 6.081], [7.099, 0.85, 6.07], [1.597, 6.34, 5.739], [4.24, 7.471, 11.922], [5.59, 4.775, 12.057], [10.032, 5.0, 12.387], [4.735, 9.194, 8.748], [3.672, 8.862, 11.446], [6.748, 2.186, 5.204], [6.029, 2.385, 11.014], [2.865, 2.581, 6.206], [6.34, 3.605, 7.314], [8.898, 7.745, 6.128], [1.711, 3.65, 5.77], [1.023, 4.974, 6.381], [5.766, 0.5, 6.97], [1.992, 5.367, 12.733], [1.505, 4.621, 15.567], [5.43, 6.338, 5.845], [4.28, 2.982, 5.566], [3.846, 1.275, 9.838], [6.027, 9.98, 8.22], [9.657, 0.68, 7.9], [9.142, 4.834, 15.024], [5.428, 6.012, 7.46], [2.886, 7.628, 7.696], [1.308, 4.886, 7.983], [4.477, 0.591, 15.593], [0.978, 6.33, 10.489], [9.919, 5.189, 6.189], [6.477, 0.323, 9.615], [7.955, 3.423, 13.042], [6.574, 5.019, 8.097], [10.076, 2.051, 8.695], [5.82, 3.424, 5.773], [1.694, 2.926, 10.033], [5.096, 0.936, 10.815], [3.204, 0.536, 14.587], [0.694, 6.146, 12.108], [6.456, 7.503, 5.415], [2.718, 9.68, 12.48], [9.992, 4.465, 9.632], [7.07, 8.876, 7.63], [0.208, 7.498, 12.799], [5.55, 3.967, 10.671], [6.549, 4.779, 9.677], [8.794, 4.734, 13.399], [3.014, 0.664, 13.006], [0.01, 1.637, 12.71], [3.097, 2.569, 7.806], [2.08, 8.963, 5.61], [1.762, 10.338, 6.44], [2.645, 7.499, 6.091], [8.332, 1.097, 7.09], [2.472, 10.2, 7.884], [7.482, 9.965, 5.27], [10.321, 6.966, 8.14], [2.706, 8.742, 10.134], [4.007, 6.961, 5.402], [0.428, 5.723, 9.104], [4.337, 1.415, 12.371], [2.395, 1.121, 5.686], [9.35, 10.136, 9.094], [4.119, 3.862, 9.922], [0.201, 0.15, 6.77], [9.241, 6.435, 7.018], [7.943, 5.784, 7.71], [0.073, 2.965, 9.898], [3.154, 8.936, 8.618], [10.025, 2.276, 11.272], [3.149, 2.672, 9.388], [5.884, 4.93, 5.117], [4.963, 3.476, 21.59], [4.966, 6.977, 21.583], [7.491, -0.017, 21.784], [-0.314, 6.988, 19.479], [7.488, 6.981, 21.781], [3.707, -0.024, 23.167], [2.28, 1.936, 18.128], [8.956, 3.479, 23.179], [2.237, 6.973, 21.774], [3.983, 9.017, 18.959], [1.173, 1.977, 19.815], [-0.284, -0.011, 21.586], [8.398, 7.134, 18.667], [0.44, 5.231, 20.005], [3.708, 3.474, 23.172], [5.268, -0.009, 19.473], [1.944, 3.803, 13.863], [4.997, 1.728, 23.547], [4.827, 9.519, 15.92], [-0.288, 3.477, 21.596], [8.957, 6.98, 23.168], [4.992, 3.316, 19.463], [-0.282, 3.343, 19.499], [2.557, 1.722, 23.602], [1.001, 8.462, 19.908], [5.897, 7.343, 17.443], [-0.252, 8.731, 23.53], [6.276, 8.689, 19.955], [1.125, 8.727, 22.063], [-0.286, 6.975, 21.585], [2.241, -0.02, 21.776], [2.558, 8.724, 23.588], [8.111, 8.088, 15.763], [7.766, 8.686, 17.63], [4.766, 3.525, 16.209], [8.887, 3.705, 17.917], [7.807, 5.235, 23.6], [8.96, -0.019, 23.17], [4.967, -0.013, 21.588], [1.121, 1.727, 22.076], [0.85, 6.814, 17.845], [4.996, 8.728, 23.534], [3.293, 6.544, 18.82], [6.373, 5.229, 22.072], [7.758, 1.938, 18.157], [7.488, 3.48, 21.793], [3.924, 1.531, 16.807], [2.558, 5.23, 23.598], [5.094, 7.055, 19.461], [6.375, 8.731, 22.071], [1.098, 1.745, 16.418], [5.598, 7.109, 14.516], [2.267, 5.406, 17.342], [6.31, 1.805, 19.943], [3.705, 6.974, 23.162], [1.12, 5.224, 22.075], [7.809, 8.73, 23.599], [2.194, 8.444, 18.307], [-0.253, 5.231, 23.546], [6.373, 1.731, 22.078], [9.008, 1.375, 16.591], [7.76, 8.659, 12.063], [9.546, 9.486, 17.866], [3.873, 1.52, 19.401], [5.802, 5.215, 19.86], [1.058, 3.761, 17.93], [8.949, 1.806, 19.621], [6.094, 3.16, 17.78], [7.809, 1.729, 23.606], [4.996, 5.228, 23.539], [-0.251, 1.726, 23.549], [2.237, 3.476, 21.79], [7.426, 6.008, 15.566], [6.198, 7.0, 12.405], [6.752, 0.006, 18.032], [9.262, 8.638, 13.708], [10.153, 3.356, 16.189], [9.647, 0.25, 12.689], [2.752, 7.724, 16.413], [0.054, 2.708, 13.957], [5.929, 3.014, 13.419], [1.711, 1.603, 12.651], [5.669, 1.556, 15.058], [3.776, 3.402, 14.381], [6.26, 4.261, 15.19], [4.597, 7.564, 16.026], [4.116, 5.553, 16.327], [0.042, 9.708, 15.11], [1.681, -0.189, 17.781], [7.894, 6.141, 13.44], [8.345, -0.211, 10.872], [3.526, 3.766, 18.057], [0.018, 0.122, 16.656], [4.995, 9.85, 11.279]]}, "run_times": ["melt and quench of 2 cells with the learned potential PET-MAD, 64 runs (166 atoms): 2,061 to 5,567 s each on 4 vCPUs (AMD EPYC, Intel Xeon).", "r²SCAN relaxation in VASP, 128 runs (166 atoms): 935 to 7,889 s each on 16 vCPUs (AMD EPYC, Intel Xeon).", "HSE06 single point in VASP, 4 runs (166 atoms): 1,552 to 1,945 s each on 16 vCPUs (AMD EPYC)."]}